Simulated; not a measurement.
{"formula": "GeAs", "space_group": "R-3m", "property": "one free layer's structure and bands, and the energy to peel it off the crystal", "method": {"name": "r²SCAN+rVV10, with HSE06 for the gap that is marked so", "program": "dft", "known_error": "In our tests its exfoliation energies lay within the wide scatter of measurements for three crystals and 35% under the one measurement for a fourth, the gaps of 11 monolayers were on average a fifth narrower than tunnelling spectra give on a substrate (which itself narrows them), and the ionisation energies of three dichalcogenides were within 0.15 eV of the usual values on a substrate, so that with the narrow gaps their affinities came out 0.4 to 0.6 eV too large, while wide-gap BN's ionisation energy was 1.5 eV too small. Those tests were all without HSE06."}, "notes": ["Here k is in the reciprocal vectors of the layer's cell.", "The layer's values leave out spin–orbit coupling.", "The layer was relaxed with about 14 Å of vacuum between its images, keeping its symmetry, and wasn't tested for distortions or unstable vibrations. Its cell is converged to about 0.3% by its stress, with any steps made between relaxations in fixed cells.", "The space group and the ground state are the bulk crystal's, as are the sizes of the errors in the later notes, though their warnings about the method hold for the layer too."], "caution": "Some of these results are doubtful; see the notes after them.", "values": {"exfoliation_energy_meV_per_Å2": 18.3, "exfoliation_energy_meV_per_atom": 56, "layer_band_gap_eV": 1.51, "layer_gap_is_direct": false, "layer_least_direct_gap_eV": 2.08, "layer_valence_top_at": "a point near k = (0.05, 0.03)", "layer_conduction_bottom_at": "M", "layer_band_gap_hse06_eV": 1.92, "layer_ionisation_energy_eV": 5.72, "layer_electron_affinity_eV": 4.22, "layer_magnetic_order": "none", "layer_thickness_between_outermost_nuclei_Å": 4.67, "layer_strain_when_freed_percent": -0.3, "layer_spacing_in_the_crystal_Å": 7.8, "shortest_contact_between_layers_Å": 3.82}, "structure": {"free_layer": {"layer_group_in_its_standard_setting": "p-3m1", "cell": {"a": 3.762, "b": 3.762, "gamma": 120.0}, "columns": ["element", "x", "y", "height_Å"], "atoms": [["Ge", 0.0, 0.0, -1.217], ["Ge", 0.0, 0.0, 1.217], ["As", 0.3333, 0.6667, -2.337], ["As", 0.6667, 0.3333, 2.337]], "relaxed_in": "r²SCAN+rVV10"}, "bulk_crystal": {"cell": {"a": 3.774, "c": 23.415}, "sites": [["Ge", "6c", 0, 0, 0.052], ["As", "6c", 0, 0, 0.2336]], "relaxed_in": "r²SCAN+rVV10", "starting_structure": "a calculated one from the Alexandria database"}}, "ground_state": {"method": "r²SCAN+rVV10", "program": "dft", "energy_above_hull_meV_per_atom": 31, "magnetic_order": "none"}, "notes_on_the_results": {"notes": ["Where the edges lie is less sure than the gap, since other valleys may come close.", "In HSE06, by the DFT code, at the same positions and without spin–orbit coupling, the layer's gap is 1.92 eV, indirect by 0.56 eV. The crystal's gap in HSE06 is zero.", "The shortest contact between the crystal's layers is As–As, which may be partly a chemical bond, unlike those in the van der Waals crystals of our tests.", "The remaining notes are on the crystal's structure and ground state.", "The crystal lies 31 meV per atom above another structure of this formula, one from the Materials Project in space group C2/m."]}, "run_times": {"this_property": ["r²SCAN+rVV10 single point, 5 runs (4 atoms): from 4 s (36 k-points, cell with vacuum) to 31 s (2,025 k-points) on 4 vCPUs (Intel Xeon), summing to 89 s.", "r²SCAN+rVV10 single point (4 atoms, 2,025 k-points): 18 s on 16 vCPUs (Intel Xeon).", "r²SCAN+rVV10 relaxation in a fixed cell, 3 runs (4 atoms, 225 k-points, cell with vacuum): from 10 s (5 steps) to 16 s (3 steps) on 4 vCPUs (Intel Xeon), summing to 39 s.", "r²SCAN+rVV10 single point with band energies, 3 runs (4 atoms, 36 k-points, cell with vacuum): from 7 s (bands at 15 k-points) to 18 s (bands at 38 k-points) on 4 vCPUs (Intel Xeon), summing to 38 s.", "HSE06 single point with band energies, 2 runs (4 atoms): 11 s (196 k-points, bands at 1 k-point) and 22 s (36 k-points, bands at 2 k-points, cell with vacuum) on 16 vCPUs (Intel Xeon).", "Together these used 25 vCPU-minutes."]}}